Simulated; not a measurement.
{"formula": "Li2YReN4", "space_group": "C2", "property": "relaxed structure and formation energy", "method": {"name": "r²SCAN", "program": "dft", "known_error": "On compounds other than oxides and halides in our tests, it missed measured formation enthalpies by 0.06 eV per atom and volumes by 1.6% on average. Its competing phases and elements may have used any of our builds. Put on one zero, their energies agreed within 0.13 meV per atom in nine of ten, but about one magnetic run in fifty ended in another state."}, "notes": ["The values with spin–orbit coupling rest on a further run, with no atom moved. All the others leave it out.", "The hull is built from a list of measured and predicted phases of these elements, in the same method. Most of those were relaxed by a learned potential and then loosely by DFT, which in a few left the potential's cell as it was.", "In our tests the cohesive energies of 22 transition metals missed by 0.4 eV per atom on average, and a compound carries its elements' errors in proportion.", "A label such as Li1 counts that element's sites, in the structure's order.", "The formation energy is relative to bcc Li, hcp Y (ferromagnetic in r²SCAN, unlike the real metal; the moments lower that metal by about 40 meV per Y atom), hcp Re and N₂ molecules.", "Our list of phases has no other structure of this formula, so none was compared.", "The gap in r²SCAN is typically 20 to 30% too narrow, by our tests."], "values": {"formation_energy_eV_per_atom": -0.909, "energy_above_hull_meV_per_atom": 80, "cohesive_energy_eV_per_atom": 5.16, "band_gap_eV": 2.67, "gap_is_direct": false, "least_direct_gap_eV": 2.89, "density_g_per_cm3": 5.07, "volume_Å3_per_atom": 14.12, "magnetic_order": "none", "formation_energy_with_spin_orbit_eV_per_atom": -0.9, "band_gap_with_spin_orbit_eV": 2.63, "least_direct_gap_with_spin_orbit_eV": 2.84, "dimensions_of_bonding": 3, "is_polar": true, "nearest_neighbours_Å": {"Re–N": 1.8, "Li–N": 1.97, "Y–N": 2.22}, "neighbours": {"Li1": "4 N (3 at 1.97 to 2.27 and 1 at 2.72 Å) [LiN₄, with angles of 86 to 132°]", "Li2": "4 N at 2.05 to 2.17 Å [LiN₄, with angles of 85 to 133°]", "Y": "5 N (4 at 2.22 to 2.28 and 1 at 2.74 Å), 4 Re at 3.16 to 3.58 Å and 7 Li at 3.25 to 3.52 Å [distorted YN₅ trigonal bipyramid]", "Re": "4 N (2 at 1.80 and 2 at 1.83 Å), 7 Li (1 at 2.65 and 6 at 3.19 to 3.56 Å) and 4 Y at 3.16 to 3.58 Å [ReN₄ tetrahedron, angles 103 to 116°]", "N1, N2 and N4": "1 Re at 1.80 to 1.83 Å, 2 Li at 1.97 to 2.27 Å and 1 Y at 2.22 to 2.28 Å", "N3": "1 Re at 1.83 Å, 2 Li at 2.09 and 2.72 Å and 2 Y at 2.24 and 2.74 Å"}, "shortest_distances_of_other_pairs_Å": {"Li–Li": 3.23, "Y–Y": 3.72}, "lowest_mixture_of_other_formulas": [{"formula": "LiReN2", "space_group": "P6_3/mmc", "share_of_atoms": 0.375, "formation_energy_eV_per_atom": -0.665, "structure_is_from": "our own calculations"}, {"formula": "Li5ReN4", "space_group": "Pmmn", "share_of_atoms": 0.312, "formation_energy_eV_per_atom": -0.795, "structure_is_from": "the Materials Project"}, {"formula": "YN", "space_group": "Fm-3m", "share_of_atoms": 0.25, "formation_energy_eV_per_atom": -1.959, "structure_is_from": "the Materials Project"}, {"formula": "N2", "space_group": "Pa-3", "share_of_atoms": 0.062, "formation_energy_eV_per_atom": -0.016, "structure_is_from": "the Materials Project"}], "energy_above_that_mixture_meV_per_atom": 80}, "structure": {"cell": {"a": 10.975, "b": 6.926, "c": 7.801, "beta": 130.34}, "sites": [["Li", "4c", 0.0555, 0, 0.3168], ["Li", "4c", 0.2482, 0.759, 0.8201], ["Y", "4c", 0.0501, 0.5025, 0.3131], ["Re", "4c", 0.2429, 0.25, 0.8318], ["N", "4c", 0.0828, 0.2274, 0.8384], ["N", "4c", 0.0831, 0.7705, 0.875], ["N", "4c", 0.1991, 0.4798, 0.6871], ["N", "4c", 0.2466, 0.0384, 0.6937]], "relaxed_in": "r²SCAN", "before_relaxation": {"source": "a calculated one from the Alexandria database", "space_group": "C2", "cell": {"a": 11.109, "b": 6.988, "c": 7.863, "beta": 130.52}, "sites": [["Li", "4c", 0.06, 0, 0.3179], ["Li", "4c", 0.248, 0.7597, 0.8199], ["Y", "4c", 0.0497, 0.5027, 0.312], ["Re", "4c", 0.2434, 0.2501, 0.8311], ["N", "4c", 0.082, 0.2275, 0.8354], ["N", "4c", 0.0829, 0.7708, 0.8731], ["N", "4c", 0.2021, 0.4804, 0.6866], ["N", "4c", 0.2489, 0.0372, 0.6954]]}}, "notes_on_the_results": {"notes": ["DFT reaches this structure both by itself and after a learned potential has taken the relaxation's first steps. No distortion of lower symmetry was looked for, except any that an order of spins or orbitals brings, so the crystal may be unstable against one.", "Through its 4 N, Li1 shares an edge with 1 Y, and corners with 4 Li (Li–N–Li 91 to 125°), 3 Y and 4 Re. Through its 4 N, Li2 shares edges with 1 Y and 1 Re, and corners with 4 Li (Li–N–Li 91 to 125°), 3 Y and 2 Re. Through its 5 N, Y shares edges with 2 Li, 1 Y and 1 Re, and corners with 6 Li and 3 Re. Through its 4 N, Re shares edges with 1 Li and 1 Y, and corners with 6 Li and 3 Y.", "No moments survive from a start with parallel spins.", "The band gap is indirect, from Γ to a point near k = (0.54, 0, −0.63). The least direct gap lies at a point near k = (0.44, 0, −0.51). Here k is in the reciprocal axes of the conventional cell."]}, "run_times": {"relaxation_and_ground_state": ["The learned potential PET-MAD, first guess at the structure, which DFT may not use (16 atoms): 15 s on 4 vCPUs (Intel Xeon).", "r²SCAN single point, 3 runs (16 atoms): from 8 s (3×3×3 k-mesh) to 28 s (45 k-points, spin-polarised) on 4 vCPUs (Intel Xeon), summing to 63 s.", "r²SCAN single point (16 atoms, 180 k-points): 9 s on 16 vCPUs (Intel Xeon).", "r²SCAN relaxation (16 atoms, 45 k-points, 9 steps): 20 s on 16 vCPUs (Intel Xeon).", "r²SCAN relaxation (16 atoms, 3×3×3 k-mesh, 6 steps): 19 s on 4 vCPUs (Intel Xeon).", "r²SCAN single point with band energies (16 atoms, 45 k-points, bands at 99 k-points): 8 s on 16 vCPUs (AMD EPYC).", "r²SCAN single point with band energies, 2 runs (16 atoms, 45 k-points): 23 s (bands at 25 k-points) and 26 s (bands at 30 k-points) on 4 vCPUs (Intel Xeon).", "r²SCAN+SOC single point with band energies (16 atoms, 3×3×3 k-mesh, bands at 14 k-points): 19 s on 16 vCPUs (Intel Xeon).", "Together these used 25 vCPU-minutes."]}}